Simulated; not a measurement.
{"formula": "CsAgPaSe4", "space_group": "P2_1/m", "property": "electric field gradients and quadrupole couplings", "method": {"name": "r²SCAN+rVV10", "program": "dft", "known_error": "In our tests on 74 crystals, 83 quadrupole couplings of various elements lay typically 10% from the measured ones, and within 25% four times in five, though small ones can be far off."}, "notes": ["The gradients are for atoms at rest. Vzz is the tensor's principal value of largest size. A coupling is the size of eQVzz/h, for the isotope's tabulated quadrupole moment Q (Stone, IAEA, INDC(NDS)-0833, 2021). A site's number counts its element's sites in the structure's order.", "Spin–orbit coupling is left out, which can move the gradients at and beside Pa. In our tests it moved some heavy elements' by next to nothing, and Bi's in Bi₂Se₃ by over half.", "The remaining notes are on the crystal's structure and ground state.", "Few compounds of Pa have been made, so a missing competing phase is likelier than usual."], "caution": "Some of these results are doubtful; see the notes after them.", "values": {"sites": {"Cs": {"Vzz_1e21_V_per_m2": 3.91, "asymmetry": 0.78, "Vzz_axis": "at 60° to its shortest bond (to Se)", "isotope": "133Cs", "quadrupole_coupling_size_MHz": 0.324, "highest_NQR_line_MHz": 0.065}, "Ag": {"Vzz_1e21_V_per_m2": -9.13, "asymmetry": 0.46}, "Pa": {"Vzz_1e21_V_per_m2": null}, "Se1": {"Vzz_1e21_V_per_m2": 15.6, "asymmetry": 0.0}, "Se2": {"Vzz_1e21_V_per_m2": -6.41, "asymmetry": 0.26}, "Se3": {"Vzz_1e21_V_per_m2": 30.0, "asymmetry": 0.37}}}, "structure": {"cell": {"a": 7.277, "b": 5.8, "c": 9.942, "beta": 109.46}, "sites": [["Cs", "2e", 0.217, 0.25, 0.0466], ["Ag", "2e", 0.7412, 0.25, 0.6907], ["Pa", "2e", 0.2707, 0.25, 0.5571], ["Se", "2e", 0.5135, 0.25, 0.8323], ["Se", "2e", 0.5571, 0.25, 0.4145], ["Se", "4f", 0.0292, 0.5152, 0.6852]], "relaxed_in": "r²SCAN+rVV10", "starting_structure": "a calculated one from the Alexandria database"}, "ground_state": {"method": "r²SCAN+rVV10", "program": "dft", "energy_above_hull_meV_per_atom": 52, "magnetic_order": "none"}, "notes_on_the_results": {"notes": ["In 10²¹ V/m², Vzz comes out as +24.9 (asymmetry 0.58) at Pa. That isn't given as a value, since the f shell may be partly filled, and this calculation can't be relied on for which of its orbitals are filled.", "At Ag, Se1, Se2 and Se3, a coarser mesh of k-points may change the gradient by up to a quarter, or by 0.04 × 10²¹ V/m² where it is small."]}, "run_times": {"this_property": ["r²SCAN+rVV10 single point with electric field gradients, 2 runs (14 atoms): 53 s (240 k-points) and 88 s (490 k-points) on 16 vCPUs (Intel Xeon)."]}}